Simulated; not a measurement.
{"formula": "C24H26N4O6S2", "space_group": "P-1", "property": "refractive index and optical absorption", "method": {"name": "r²SCAN+rVV10 by independent particles, moved to HSE06's gap, without excitons, local fields, phonons or spin–orbit coupling", "program": "dft", "known_error": "In our tests on three crystals of molecules or rare-gas atoms the refractive index was 6 to 9% too high, partly because their relaxed cells are denser than the measured ones."}, "notes": ["Local fields, which are strong in a molecule or a molecular ion, would lower the index most along its bonds, and can halve the birefringence, though they hardly changed a carbonate's.", "The onsets rest on HSE06's gap, which is too narrow in such crystals, and leave out excitons, which lower a real edge and so take back much of that error, or reverse it. In our two tests, that gap lay 0.3 and 0.4 eV above the measured edge of absorption.", "Coordinates of k are in the reciprocal axes of the conventional cell.", "The remaining notes are on the crystal's structure and ground state.", "In a crystal of molecules, the gap in r²SCAN+rVV10 was typically 35 to 45% narrower than by G₀W₀ in our tests."], "values": {"refractive_index_at_long_wavelengths": 1.87, "electronic_permittivity": 3.51, "refractive_index_at_589_nm": 2.06, "refractive_index_at_589_nm_by_polarisation": {"at 44° from c": 1.57, "at 24° from a": 1.93, "at 24° from b": 2.56}, "birefringence_at_long_wavelengths": 0.618, "birefringence_at_589_nm": 0.992, "abbe_number": null, "onset_of_direct_absorption_at_1_per_μm_eV": 2.68, "onset_above_band_gap_eV": 0.07, "onset_of_direct_absorption_at_10_per_μm_eV": 2.68, "direct_absorption_at_589_nm_per_μm": 0, "efficiency_of_an_ideal_solar_cell_0.5_μm_thick_by_direct_absorption_percent": 8.5}, "structure": {"cell": {"a": 6.658, "b": 7.345, "c": 12.322, "alpha": 96.37, "beta": 103.19, "gamma": 98.48}, "sites": [["C", "2i", 0.013, 0.4194, 0.028], ["C", "2i", 0.0954, 0.106, 0.132], ["C", "2i", 0.0896, 0.8216, 0.8668], ["C", "2i", 0.1285, 0.6682, 0.9172], ["C", "2i", 0.1642, 0.1642, 0.4551], ["C", "2i", 0.2115, 0.4684, 0.3804], ["C", "2i", 0.2313, 0.1978, 0.0759], ["C", "2i", 0.284, 0.3044, 0.403], ["C", "2i", 0.3165, 0.5966, 0.3286], ["C", "2i", 0.4271, 0.6014, 0.6798], ["C", "2i", 0.4676, 0.2728, 0.3733], ["C", "2i", 0.4965, 0.5608, 0.2976], ["H", "2i", 0.0352, 0.8844, 0.2144], ["H", "2i", 0.0248, 0.0855, 0.3929], ["H", "2i", 0.0708, 0.498, 0.4039], ["H", "2i", 0.1107, 0.2307, 0.5244], ["H", "2i", 0.2008, 0.8892, 0.8251], ["H", "2i", 0.2863, 0.9253, 0.1905], ["H", "2i", 0.2591, 0.7243, 0.3141], ["H", "2i", 0.27, 0.6146, 0.9139], ["H", "2i", 0.2593, 0.0641, 0.4878], ["H", "2i", 0.2913, 0.3932, -0.0174], ["H", "2i", 0.2845, 0.6273, 0.7023], ["H", "2i", 0.3746, 0.1523, 0.0666], ["H", "2i", 0.4724, 0.8534, 0.6098], ["O", "2i", 0.1532, 0.2869, 0.7405], ["O", "2i", 0.4625, 0.3669, 0.8976], ["O", "2i", 0.4343, 0.1036, 0.7536], ["N", "2i", 0.139, 0.9553, 0.1781], ["N", "2i", 0.1854, 0.3441, 0.027], ["S", "2i", 0.3778, 0.2862, 0.7775]], "relaxed_in": "r²SCAN+rVV10", "starting_structure": "a measured one from the Crystallography Open Database"}, "ground_state": {"method": "r²SCAN+rVV10", "program": "dft", "energy_above_hull_meV_per_atom": 179, "magnetic_order": "none"}, "notes_on_the_results": {"notes": ["Every transition is moved up by 0.59 eV, which makes the least direct gap 2.68 eV, as in HSE06. The band gap in HSE06 is 2.62 eV, and without phonons nothing is absorbed between the two.", "The transition across r²SCAN+rVV10's least direct gap, at the zone-boundary point k = (0, 0.5, 0), is allowed: its Kane energy 2|p|²/m is 1.53 eV, as a mean over polarisations.", "Some polarisation reaches 1 per μm at 2.68 eV, and each has done so by 3.80 eV. But they don't all reach it at once until 4.10 eV.", "Up to 10 eV, the mean ε₂, smoothed by 0.1 eV, has 6 peaks, of which the lowest in energy and the most prominent are 4.4 at 2.8 eV, 2.3 at 4.1 eV, 5.3 at 5.5 eV and 4.1 at 5.8 eV.", "The mean index rises by 0.4632 from 656 to 486 nm, for an Abbe number of 2.3, which doesn't count, since the crystal absorbs at or near those wavelengths.", "Sunlight (AM1.5G) offers 4.8 mA/cm² above the band gap of 2.62 eV, of which a film 500 nm thick on a mirror, with no reflection at its front, absorbs 4.0 by direct transitions. With only the radiative loss of a perfect absorber with that gap, a film's efficiency would be 8.5%.", "The remaining notes are on the crystal's structure and ground state.", "Its volume ends 7% smaller than in the measured structure from which it began. The calculation leaves out thermal and zero-point expansion."]}, "run_times": {"this_property": ["HSE06 single point with band energies (62 atoms, 18 k-points, bands at 6 k-points): 46 s on 32 vCPUs (Intel Xeon).", "r²SCAN+rVV10 single point with independent-particle optics (62 atoms, 32 k-points, 239 bands, k·p interpolation between the k-points): 44 s on 16 vCPUs (Intel Xeon).", "r²SCAN+rVV10 single point with independent-particle optics (62 atoms, 32 k-points, 1 k-point for the optics, 79 empty bands): 24 s on 16 vCPUs (AMD EPYC).", "Together these used 43 vCPU-minutes."]}}